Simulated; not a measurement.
{"formula": "La2In3Sn3", "space_group": "Pmmm", "property": "plasma frequency and Fermi velocity", "method": {"name": "r²SCAN", "program": "The DFT code and BoltzTraP2 26.3.1", "known_error": "In our tests on 28 metals, its plasma frequencies missed the measured ones by 13% in the median and were mostly too high, most of all in the magnets Fe and FeSn, at 1.7 and 2.6 times the measured."}, "notes": ["BoltzTraP2 interpolated the bands from 2842 irreducible k-points. The sums over the Fermi surface are at 300 K, without spin–orbit coupling. The plasma frequency is Drude's, unscreened. All electrons are taken to have one mean free path λ, which isn't calculated. Correlations that make electrons heavier are left out."], "structure": {"cell": {"a": 4.78, "b": 4.86, "c": 9.428}, "sites": [["La", "2q", 0, 0, 0.2527], ["In", "1e", 0, 0.5, 0], ["In", "2t", 0.5, 0.5, 0.2455], ["Sn", "1b", 0.5, 0, 0], ["Sn", "1d", 0.5, 0, 0.5], ["Sn", "1g", 0, 0.5, 0.5]], "relaxed_in": "r²SCAN", "starting_structure": "a calculated one from the Materials Project"}, "values": {"plasma_frequency_eV": 5.79, "rms_fermi_velocity_1e5_m_per_s": 8.59, "resistivity_times_mean_free_path_1e-16_ohm_m2": 13.4, "lowest_plasma_frequency_eV": 5.7, "highest_plasma_frequency_eV": 5.91, "resistivity_times_mean_free_path_along_best_axis_1e-16_ohm_m2": 12.9, "resistivity_times_mean_free_path_along_worst_axis_1e-16_ohm_m2": 13.7}, "ground_state": {"method": "r²SCAN", "program": "dft", "energy_above_hull_meV_per_atom": 0, "magnetic_order": "none"}, "notes_on_the_results": {"notes": ["The plasma frequency is 5.91 eV along c, 5.76 along a and 5.70 along b, with a root mean square of 5.79. On their own k-mesh, these sums have 0.48 states per eV and atom at the Fermi level.", "The resistivity times λ is 12.9 × 10⁻¹⁶ Ω m² along c, 13.7 along b and 13.7 along a, with a harmonic mean of 13.4."]}, "run_times": {"this_property": ["r²SCAN single point with band energies (8 atoms, 192 k-points, bands at 80 k-points): 16 s on 4 vCPUs (AMD EPYC).", "r²SCAN single point with band energies, 9 runs (8 atoms, 192 k-points): from 11 s (bands at 165 k-points) to 41 s (bands at 1,421 k-points) on 16 vCPUs (AMD EPYC), summing to 3.7 min.", "BoltzTraP2, band interpolation and Boltzmann transport, 5 runs (8 atoms, 5 bands): from 8 s (80 irreducible k-points) to 57 s (2,842 irreducible k-points) on 4 vCPUs (AMD EPYC), summing to 97 s.", "Together these used 66 vCPU-minutes."]}}